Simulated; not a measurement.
{"formula": "Na3Bi2NpTe6", "space_group": "C2/m", "property": "relaxed structure and formation energy", "method": {"name": "r²SCAN+rVV10", "program": "dft", "known_error": "On compounds of Pa to Cm in our tests, with or without rVV10, it missed over 50 measured formation enthalpies by 0.07 to 0.08 eV per atom and 147 volumes by 2.2% on average."}, "notes": ["A learned potential took the relaxation's first steps, and DFT finished it. No distortion of lower symmetry was looked for, except any that an order of spins or orbitals brings, so the crystal may be unstable against one.", "The values with spin–orbit coupling rest on a further run, with no atom moved and the spins started along c. All the others leave it out. With Pa to Cm we haven't tested the coupling's effect on the formation energy against measurement, and it can differ much between functionals and between programs.", "The hull is built from a list of measured and predicted phases of these elements, in the same method. Most of those were relaxed by a learned potential and then loosely by DFT, which in a few left the potential's cell as it was.", "In our tests the cohesive energies of Th to Cm missed by up to 1 eV per atom.", "Without spin–orbit coupling, which lowers free atoms of Tl, Pb, Bi and Po, the cohesive energy is too high.", "A label such as Na1 counts that element's sites, in the structure's order.", "The formation energy is relative to bcc Na, rhombohedral Bi, α-Np and trigonal Te.", "Our list of phases has no other structure of this formula, so none was compared.", "A partly filled 5f shell has several states in r²SCAN, and a calculation can end in one that is up to 0.1 eV per atom above the lowest, with another gap and another ranking of the magnetic orders.", "The moments on neptunium are the spins alone, without the orbital moment, which opposes the spin and is usually as large or larger. The real moments on neptunium, and their order, may be quite different, or they may vanish.", "Neptunium has no stable isotope, so this crystal is radioactive.", "Its gap is called direct or indirect in the zone of the magnetic cell, which is twice as large as the crystal's primitive cell and folds its bands.", "Its band edges weren't searched for again with spin–orbit coupling, so its gap with that may be too wide. Its two gaps alone don't show whether spin–orbit coupling has inverted the bands.", "With moments on an open 5f shell, the gap in r²SCAN+rVV10 was typically one to two thirds of HSE06's in our tests, both without spin–orbit coupling, which may narrow them.", "With spin–orbit coupling a gap in r²SCAN+rVV10 is usually too narrow, unless the bands are inverted, so it needn't be nearer the real one than the gap without.", "r²SCAN+rVV10 can choose the wrong magnetic order, or give one to a crystal that really has none."], "structure": {"cell": {"a": 7.751, "b": 13.424, "c": 7.922, "beta": 108.99}, "sites": [["Na", "2a", 0, 0, 0], ["Na", "4g", 0, 0.3303, 0], ["Bi", "4h", 0, 0.1665, 0.5], ["Np", "2d", 0, 0.5, 0.5], ["Te", "4i", 0.245, 0, 0.7428], ["Te", "8j", 0.2479, 0.332, 0.7406]], "relaxed_in": "r²SCAN+rVV10", "before_relaxation": {"source": "a calculated one from the Alexandria database", "space_group": "C2/m", "cell": {"a": 7.807, "b": 13.527, "c": 8.057, "beta": 108.78}, "sites": [["Na", "2a", 0, 0, 0], ["Na", "4g", 0, 0.3279, 0], ["Bi", "4h", 0, 0.1659, 0.5], ["Np", "2d", 0, 0.5, 0.5], ["Te", "4i", 0.247, 0, 0.7388], ["Te", "8j", 0.2445, 0.3337, 0.7363]]}}, "values": {"formation_energy_eV_per_atom": -0.871, "energy_above_hull_meV_per_atom": 3, "cohesive_energy_eV_per_atom": 3.24, "band_gap_eV": 1.52, "gap_is_direct": false, "least_direct_gap_eV": 1.55, "density_g_per_cm3": 6.35, "volume_Å3_per_atom": 32.48, "magnetic_order": "antiferromagnetic", "kind_of_order_is_decided_in_this_method": true, "net_moment_μB_per_formula_unit": 0.0, "formation_energy_with_spin_orbit_eV_per_atom": -0.809, "band_gap_with_spin_orbit_eV": 0.7, "dimensions_of_bonding": 3, "is_polar": false, "nearest_neighbours_Å": {"Bi–Te": 3.14, "Np–Te": 3.17, "Na–Te": 3.19}, "neighbours": {"Na1": "6 Te (2 at 3.21 and 4 at 3.24 Å) [NaTe₆ octahedron]", "Na2": "6 Te (2 at 3.19, 2 at 3.24 and 2 at 3.26 Å) [NaTe₆ octahedron, angles 87 to 94°]", "Bi": "6 Te (4 at 3.14 and 2 at 3.15 Å) [BiTe₆ octahedron]", "Np": "6 Te at 3.17 Å [NpTe₆ octahedron]", "Te1": "2 Bi at 3.15 Å, 1 Np at 3.17 Å and 3 Na (1 at 3.21 and 2 at 3.26 Å)", "Te2": "2 Bi at 3.14 Å, 1 Np at 3.17 Å and 3 Na (1 at 3.19 and 2 at 3.24 Å)"}, "lowest_mixture_of_other_formulas": [{"formula": "NaBiTe2", "space_group": "R-3m", "share_of_atoms": 0.667, "formation_energy_eV_per_atom": -0.643, "structure_is_from": "the Materials Project"}, {"formula": "NaNpTe2", "space_group": "R-3m", "share_of_atoms": 0.333, "formation_energy_eV_per_atom": -1.338, "structure_is_from": "Alexandria"}], "energy_above_that_mixture_meV_per_atom": 3}, "notes_on_the_results": {"notes": ["Through its 6 Te, each Na shares edges with 6 Na, 4 Bi and 2 Np, and corners with 4 Bi and 2 Np. Through its 6 Te, Bi shares edges with 6 Na, 3 Bi and 3 Np, and corners with 6 Na. Through its 6 Te, Np shares edges with 6 Na and 6 Bi, and corners with 6 Na.", "The spins lie 7.8 Å or more apart and hardly couple, so they would be paramagnetic at all but the lowest temperatures."]}, "run_times": {"relaxation_and_ground_state": ["The learned potential PET-OMat, first guess at the structure, which DFT may not use (12 atoms): 9 s on 4 vCPUs (Intel Xeon).", "r²SCAN+rVV10 single point, 7 runs (12 atoms, spin-polarised): from 38 s (24 k-points, light settings) to 91 s (3×3×3 k-mesh) on 4 vCPUs (Intel Xeon), summing to 6.4 min.", "r²SCAN+rVV10 single point, 8 runs (spin-polarised): from 17 s (24 atoms, 12 k-points, light settings) to 7.0 min (24 atoms, 64 k-points) on 16 vCPUs, summing to 12 min.", "r²SCAN+rVV10 relaxation (12 atoms, 3×3×3 k-mesh, spin-polarised, 6 steps): 2.4 min on 16 vCPUs (Intel Xeon).", "r²SCAN+rVV10 single point with band energies, 3 runs (24 atoms, spin-polarised): from 48 s (12 k-points, bands at 11 k-points) to 5.4 min (64 k-points, bands at 64 k-points) on 16 vCPUs, summing to 8.3 min.", "r²SCAN+rVV10+SOC single point with band energies (24 atoms, 12 k-points, bands at 11 k-points): 21 min on 16 vCPUs (Intel Xeon).", "Together these used 12 vCPU-hours."]}}